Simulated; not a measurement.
{"formula": "MgZnTe2", "space_group": "P3m1", "property": "refractive index and optical absorption", "method": {"name": "r²SCAN with spin–orbit coupling, by independent particles, with the shift that would give HSE06's gap without the coupling, and without excitons, local fields or phonons", "program": "dft", "known_error": "In our tests it missed 15 measured gaps of compounds of Tl, Pb or Bi by 0.4 eV on average, mostly too low, and eight refractive indices were 4% too high."}, "notes": ["Each transition is smeared by 0.1 eV, which limits how well an onset is placed.", "The onsets share the error of HSE06's gap. In our tests on 150 semiconductors to which it gave 1 to 4 eV, HSE06 missed the measured gap by 0.3 eV on average, and was up to about 1 eV too narrow in ionic ones.", "The remaining notes are on the crystal's structure and ground state.", "The gap in r²SCAN+rVV10 is typically 20 to 30% too narrow, by our tests.", "With spin–orbit coupling a gap in r²SCAN+rVV10 is usually too narrow, so it needn't be nearer the real one than the gap without."], "caution": "Some of these results are doubtful; see the notes after them.", "structure": {"cell": {"a": 4.411, "c": 7.3}, "sites": [["Mg", "1a", 0, 0, 0], ["Zn", "1b", "1/3", "2/3", 0.4986], ["Te", "1a", 0, 0, 0.3829], ["Te", "1b", "1/3", "2/3", 0.8605]], "relaxed_in": "r²SCAN+rVV10", "starting_structure": "a calculated one from the Alexandria database"}, "values": {"refractive_index_at_long_wavelengths": 2.49, "electronic_permittivity": 6.18, "refractive_index_at_589_nm": 2.74, "refractive_index_at_589_nm_by_polarisation": {"across c": 2.76, "along c": 2.71}, "birefringence_at_long_wavelengths": 0.01, "birefringence_at_589_nm": 0.057, "abbe_number": null, "onset_of_direct_absorption_at_1_per_μm_eV": 2.13, "onset_above_band_gap_eV": 0.11, "onset_of_direct_absorption_at_10_per_μm_eV": 3.45, "direct_absorption_at_589_nm_per_μm": 0.79, "efficiency_of_an_ideal_solar_cell_0.5_μm_thick_by_direct_absorption_percent": 18.4}, "ground_state": {"method": "r²SCAN+rVV10", "program": "dft", "energy_above_hull_meV_per_atom": 27, "magnetic_order": "none"}, "notes_on_the_results": {"notes": ["Every transition is moved up by 0.42 eV, which without the coupling would make the least direct gap 2.29 eV, as in HSE06. The coupling narrows r²SCAN's least direct gap by 0.27 eV, to 1.60 eV, which the shift makes 2.02 eV. It narrows r²SCAN's band gap by 0.27 eV, and the same change turns the 2.29 eV in HSE06 into 2.02 eV.", "Some polarisation reaches 1 per μm at 2.10 eV, and at 2.23 eV all of them do, a spread of 0.13 eV. By axis, it is first reached at 2.10 eV across c and 2.23 eV along c.", "Up to 9 eV, the mean ε₂, smoothed, has peaks of 11 at 5.0 eV and 12 at 5.9 eV.", "Light of 589 nm lies above the direct gap, so the index there is the real part of a complex one, which we haven't tested and which can change fast with the wavelength. The mean index rises by 0.1452 from 656 to 486 nm, for an Abbe number of 12.0, which doesn't count, since the crystal absorbs at or near those wavelengths.", "Sunlight (AM1.5G) offers 14.1 mA/cm² above the band gap of 2.02 eV, of which a film 500 nm thick on a mirror, with no reflection at its front, absorbs 11.6. With only the radiative loss of a perfect absorber with that gap, a film's efficiency would be 18.4%.", "Without the coupling, by the same functional and shift, absorption would reach 1 per μm at 2.35 eV, which is 0.06 eV above its band gap of 2.29 eV; the spread between polarisations would be 0.17 eV; the index at 589 nm would be 2.70; a film's efficiency would be 14.7%.", "The remaining notes are on the crystal's structure and ground state.", "Another structure of this formula, one from Alexandria in space group I-42d, lies 11 meV per atom below the crystal."]}, "run_times": {"this_property": ["r²SCAN single point, 2 runs (4 atoms): 7 s (100 k-points) and 7 s (375 k-points) on 4 vCPUs (AMD EPYC).", "r²SCAN single point with band energies, 2 runs (4 atoms, 100 k-points): 6 s (bands at 7 k-points) and 8 s (bands at 68 k-points) on 4 vCPUs (AMD EPYC).", "HSE06 single point with band energies (4 atoms, 100 k-points, bands at 1 k-point): 12 s on 16 vCPUs (AMD EPYC).", "r²SCAN+SOC single point with band energies (4 atoms, 100 k-points, with a search for the band edges over many further k-points): 7 s on 16 vCPUs (AMD EPYC).", "r²SCAN+SOC single point with independent-particle optics (4 atoms, 196 k-points, 24,500-point k-mesh for the optics, 46 empty bands): 10 min on 32 vCPUs (AMD EPYC).", "r²SCAN single point with independent-particle optics (4 atoms, 196 k-points, 24,500-point k-mesh for the optics, 23 empty bands): 5.2 min on 16 vCPUs (AMD EPYC).", "r²SCAN single point with independent-particle optics (4 atoms, 196 k-points, 23 empty bands): 7.3 min on 4 vCPUs (AMD EPYC).", "Together these used 7.6 vCPU-hours."]}}